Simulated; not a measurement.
{"formula": "ZrNi5", "space_group": "F-43m", "property": "relaxed structure and ground state", "method": {"name": "MS2", "program": "VASP 6.6.1", "in_general": "The crystal is relaxed with density functional theory in VASP, a plane-wave PAW code, using MS2, a meta-GGA functional, with spin. DFT starts from a learned potential's guess (PET-MAD or PET-OMat) where that lies near the starting structure, and from the starting structure too where the guess goes far. A few collinear magnetic orders are tried wherever a moment survives, and the relaxation keeps the starting symmetry unless such an order lowers it. All this is at 0 K, for perfectly ordered crystals, without zero-point energy, spin–orbit coupling, a Hubbard U or long-range dispersion forces. VASP gives the energies, forces and stresses, and our own optimiser moves the atoms and the cell, with the stress corrected for the finite cutoff. In our tests, runs on one structure settled in states up to 0.17 eV per atom apart, and volumes were up to 8% too small.", "caveats": ["In our tests on magnetic metals, MS2's runs in VASP on one structure settled in states up to 0.17 eV per atom apart."]}, "structure": {"cell": {"a": 6.634}, "sites": [["Zr", "4a", 0, 0, 0], ["Ni", "4c", 0.25, 0.25, 0.25], ["Ni", "16e", 0.6232, 0.6232, 0.6232]], "relaxed_in": "MS2", "starting_structure": "a calculated one from the Materials Project", "before_relaxation": {"space_group": "F-43m", "cell": {"a": 6.648}, "sites": [["Zr", "4a", 0, 0, 0], ["Ni", "4c", 0.25, 0.25, 0.25], ["Ni", "16e", 0.6235, 0.6235, 0.6235]]}}, "values": {"volume_Å3_per_atom": 12.16, "density_g_per_cm3": 8.75, "formation_energy_eV_per_atom": -0.315, "band_gap_eV": 0.0, "magnetic_order": "ferromagnetic", "net_spin_moment_μB_per_formula_unit": 1.83, "largest_atomic_spin_moment_μB": 0.88}, "notes_on_the_results": {"notes": ["Relaxed ZrNi₅: space group F-43m, 6 atoms in the primitive cell, 12.16 Å³ per atom, 8.75 g/cm³", "Neighbours: Zr has 16 Ni (12 at 2.75 and 4 at 2.87 Å). Ni1 has 12 Ni at 2.75 Å and 4 Zr at 2.87 Å. Ni2 has 9 Ni (3 at 2.31, 3 at 2.38 and 3 at 2.75 Å) and 3 Zr at 2.75 Å [icosahedron].", "Formation energy: −0.315 eV per atom, from hcp Zr (space group P6_3/mmc) and ferromagnetic fcc Ni (space group Fm-3m).", "Magnetism: ferromagnetic, with a net moment of 1.83 μB per formula unit (μ₀M = 0.292 T). The moments within atomic spheres, whose radii are about 0.4 of each atom's shortest bond and so grow with it, are Zr −0.11, Ni1 0.88, Ni2 0.34 μB.", "No state is clearly lower than this one, of those found from ten collinear starts (one more did not converge). On the structure relaxed from parallel spins, rougher runs with fewer k-points give the states these energies in meV per magnetic atom, by the share of pairs that are opposed: parallel, 0; none of Ni2–Ni2 at 2.31 Å and 1/3 of Ni1–Ni2 at 2.75 Å (0.4 to 0.8 μB on only 4/5 of the Ni), +92; 2/3 of Ni2–Ni2 at 2.31 Å and 2/3 of Ni1–Ni2 at 2.75 Å (0.2 to 0.9 μB on Ni), +96. With each relaxed and with the full k-points, the best other state lies 86 meV per magnetic atom higher. The list leaves out further states, from +184 up. The atoms that count as magnetic here are 1/5 of the Ni.", "Band gap (MS2): none, so it is a metal. The density of states at the Fermi level, averaged over about 0.1 eV, is 0.40 per eV per atom. Its spin polarisation is 16%, in favour of the minority spin."]}, "run_times": {"this_calculation": ["VASP, MS2 single point, 12 runs: from 2.8 min (6 atoms, 7×7×7 k-mesh, light settings) to 28 min (6 atoms, 7×7×7 k-mesh, spin-polarised, light settings) on 4 vCPUs, summing to 2.2 h.", "VASP, MS2 single point, 6 runs (12 atoms, spin-polarised): from 7.2 min to 51 min (both of those: 256 k-points, light settings) on 16 vCPUs, summing to 2.5 h.", "The learned potential PET-OMat, finite-difference Hessian to precondition DFT's relaxation, 6 runs: from 10 s (6 atoms) to 16 s (12 atoms) on 4 vCPUs, summing to 72 s.", "VASP, MS2 relaxation, 5 runs (spin-polarised, 3 steps): from 6.7 min (6 atoms, 7×7×7 k-mesh) to 58 min (12 atoms, 432 k-points) on 16 vCPUs, summing to 2.2 h.", "VASP, MS2 relaxation (12 atoms, 432 k-points, spin-polarised, 3 steps): 24 min on 32 vCPUs (AMD EPYC).", "VASP, MS2 single point, unfinished (12 atoms, 216 k-points, spin-polarised, light settings): 6.0 h on 4 vCPUs (AMD EPYC).", "VASP, MS2 single point with band energies (6 atoms, 864 k-points, bands at 68 k-points, spin-polarised): 11 min on 16 vCPUs (AMD EPYC).", "Together these used 123 vCPU-hours."]}}